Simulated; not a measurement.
{"material": "amorphous Si₀.₈In₀.₂O₁.₁₆N₀.₅ on 4H-SiC", "family": "amorphous insulators on GaN and silicon carbide", "design": {"channel": "4H-SiC", "host": "Si", "guest": "In", "share": 0.2, "nitrogen": 0.3}, "what": "one periodic stack of amorphous Si₀.₈In₀.₂O₁.₁₆N₀.₅ and 4H-SiC(0001), with two interfaces", "formula": "In9C120H24N25O58Si155", "method": "Quenched from the melt with the learned potential PET-MAD, and partly relaxed in r²SCAN with the channel's inner planes held. The barriers use this stack's line-up, HSE06 edges for the channel, and dielectric-dependent PBE0 edges for the vibrating glass. The channel is two mirrored halves, whose backs are capped with hydrogen and face each other across a gap.", "check_against_measurements": {"summary": "Barriers for holes were compared with 18 photoemission values from three groups, mostly of simple oxides on GaN. A change of insulator within one group's values was 0.63 eV off, against 1.03 eV for predicting no change, but among the metal oxides alone it was hardly better than predicting no change. Barriers for electrons failed the same check (1.6 eV off, no better than no change), and oxynitrides, the interface's own dipole and the other properties are unchecked.", "properties": {"barrier for holes": {"bar": "missed, with an error in a change of 0.63 eV, where 0.5 was allowed and predicting no change gives 1.03", "least_change_taken_as_resolved": "0.65 eV"}}, "failed": {"barrier for electrons": "an error in a change of 1.63 eV, against a bar of 0.50 and 1.60 for predicting no change"}}, "known_limit": "Against 12 measured cases on GaN and SiC, ten of this method's conduction edges were within about 0.8 eV, as often high as low. MgO's was about 3 eV too low, and that of an oxide of Al and Ti 1.5 eV too high. So a change in the barrier for electrons between insulators was no better than predicting none.", "caveats": ["By our own rule, a cell is partly crystallised if its cations' strongest Bragg peak is over half a perfect crystal's. Glassy ones have 0.15 to 0.4 of it, and some lie between.", "The hybrid's gaps of these glasses can miss those of real films by about 2 eV either way. Silica's is 9.9 eV against a measured 8.9 (Afanas'ev and Stesmans, 2000), and MgO's barriers on GaN are 2.3 eV for holes and 0.1 for electrons, against a measured 1.2 and 2.8 (Supardan and colleagues, 2019)."], "against_photoemission": "This very pair wasn't compared. In the check's SiO₂ on 4H-SiC, the insulator's conduction edge over the channel's valence edge is 0.13 eV above one group's measured value, and the barrier for holes is 0.88 eV above one group's measured value. Nitrogen moves the valence edge, and this design may miss by another amount.", "quench_ps": 13.8, "partly_crystallised": false, "strongest_bragg_peak_of_the_cations": 0.233, "barriers_ev": {"electrons": 0.363, "holes": 1.759}, "r2scan_gap_at_one_k_point_ev": 1.675, "largest_force_left_ev_angstrom": 0.142, "structure_from_learned_potential": {"lattice_angstrom": [[9.228, 5.328, 0.0], [-9.228, 5.328, 0.0], [0.0, 0.0, 45.104]], "sites_fractional": [["Si", 0.0036, 0.5086, 0.6089], ["Si", 0.1753, 0.8376, 0.6072], ["Si", 0.0075, 0.0036, 0.6057], ["Si", 0.1671, 0.3415, 0.6088], ["Si", 0.3383, 0.6748, 0.6073], ["Si", 0.3428, 0.1754, 0.607], ["Si", 0.5017, 0.5053, 0.6066], ["Si", 0.6785, 0.838, 0.608], ["Si", 0.5064, 0.0047, 0.6063], ["Si", 0.6683, 0.3376, 0.6081], ["Si", 0.8382, 0.6661, 0.6093], ["Si", 0.8432, 0.1801, 0.6112], ["C", 0.1711, 0.6712, 0.5935], ["C", 0.3394, 0.0051, 0.5927], ["C", 0.1723, 0.1748, 0.594], ["C", 0.3349, 0.5056, 0.5942], ["C", 0.509, 0.8373, 0.5939], ["C", 0.5041, 0.3406, 0.5931], ["C", 0.673, 0.6697, 0.5942], ["C", 0.8403, 0.0083, 0.5951], ["C", 0.6725, 0.1709, 0.5946], ["C", 0.837, 0.5037, 0.5941], ["C", 0.0043, 0.8333, 0.5937], ["C", 0.0039, 0.3416, 0.5939], ["Si", 0.1669, 0.667, 0.5518], ["Si", 0.3342, 0.0008, 0.5514], ["Si", 0.1675, 0.1686, 0.552], ["Si", 0.3328, 0.5006, 0.5519], ["Si", 0.5018, 0.8339, 0.5518], ["Si", 0.5005, 0.3343, 0.5516], ["Si", 0.6682, 0.667, 0.552], ["Si", 0.8343, 0.0021, 0.5524], ["Si", 0.6682, 0.1675, 0.5524], ["Si", 0.8341, 0.5008, 0.5522], ["Si", 0.0005, 0.8324, 0.5518], ["Si", 0.0001, 0.3345, 0.5523], ["C", 0.1667, 0.5, 0.5379], ["C", 0.3333, 0.8333, 0.5379], ["C", 0.1667, 1.0, 0.5379], ["C", 0.3333, 0.3333, 0.5379], ["C", 0.5, 0.6667, 0.5379], ["C", 0.5, 0.1667, 0.5379], ["C", 0.6667, 0.5, 0.5379], ["C", 0.8333, 0.8333, 0.5379], ["C", 0.6667, 1.0, 0.5379], ["C", 0.8333, 0.3333, 0.5379], ["C", 0.0, 0.6667, 0.5379], ["C", 0.0, 0.1667, 0.5379], ["Si", 0.1667, 0.5, 0.4959], ["Si", 0.3333, 0.8333, 0.4959], ["Si", 0.1667, 1.0, 0.4959], ["Si", 0.3333, 0.3333, 0.4959], ["Si", 0.5, 0.6667, 0.4959], ["Si", 0.5, 0.1667, 0.4959], ["Si", 0.6667, 0.5, 0.4959], ["Si", 0.8333, 0.8333, 0.4959], ["Si", 0.6667, 1.0, 0.4959], ["Si", 0.8333, 0.3333, 0.4959], ["Si", 0.0, 0.6667, 0.4959], ["Si", 0.0, 0.1667, 0.4959], ["C", 0.1667, 0.6667, 0.482], ["C", 0.3333, 0.0, 0.482], ["C", 0.1667, 0.1667, 0.482], ["C", 0.3333, 0.5, 0.482], ["C", 0.5, 0.8333, 0.482], ["C", 0.5, 0.3333, 0.482], ["C", 0.6667, 0.6667, 0.482], ["C", 0.8333, 0.0, 0.482], ["C", 0.6667, 0.1667, 0.482], ["C", 0.8333, 0.5, 0.482], ["C", 0.0, 0.8333, 0.482], ["C", 0.0, 0.3333, 0.482], ["Si", 0.1667, 0.6667, 0.4401], ["Si", 0.3333, 0.0, 0.4401], ["Si", 0.1667, 0.1667, 0.4401], ["Si", 0.3333, 0.5, 0.4401], ["Si", 0.5, 0.8333, 0.4401], ["Si", 0.5, 0.3333, 0.4401], ["Si", 0.6667, 0.6667, 0.4401], ["Si", 0.8333, 0.0, 0.4401], ["Si", 0.6667, 0.1667, 0.4401], ["Si", 0.8333, 0.5, 0.4401], ["Si", 0.0, 0.8333, 0.4401], ["Si", 0.0, 0.3333, 0.4401], ["C", 1.0, 0.5, 0.4263], ["C", 0.1667, 0.8333, 0.4263], ["C", 0.0, 0.0, 0.4263], ["C", 0.1667, 0.3333, 0.4263], ["C", 0.3333, 0.6667, 0.4263], ["C", 0.3333, 0.1667, 0.4263], ["C", 0.5, 0.5, 0.4263], ["C", 0.6667, 0.8333, 0.4263], ["C", 0.5, 1.0, 0.4263], ["C", 0.6667, 0.3333, 0.4263], ["C", 0.8333, 0.6667, 0.4263], ["C", 0.8333, 0.1667, 0.4263], ["Si", 1.0, 0.5, 0.3843], ["Si", 0.1667, 0.8333, 0.3843], ["Si", 0.0, 0.0, 0.3843], ["Si", 0.1667, 0.3333, 0.3843], ["Si", 0.3333, 0.6667, 0.3843], ["Si", 0.3333, 0.1667, 0.3843], ["Si", 0.5, 0.5, 0.3843], ["Si", 0.6667, 0.8333, 0.3843], ["Si", 0.5, 1.0, 0.3843], ["Si", 0.6667, 0.3333, 0.3843], ["Si", 0.8333, 0.6667, 0.3843], ["Si", 0.8333, 0.1667, 0.3843], ["C", 0.1667, 0.6667, 0.3703], ["C", 0.3333, 0.0, 0.3703], ["C", 0.1667, 0.1667, 0.3703], ["C", 0.3333, 0.5, 0.3703], ["C", 0.5, 0.8333, 0.3703], ["C", 0.5, 0.3333, 0.3703], ["C", 0.6667, 0.6667, 0.3703], ["C", 0.8333, 0.0, 0.3703], ["C", 0.6667, 0.1667, 0.3703], ["C", 0.8333, 0.5, 0.3703], ["C", 0.0, 0.8333, 0.3703], ["C", 0.0, 0.3333, 0.3703], ["H", 0.1667, 0.6667, 0.3466], ["H", 0.3333, 0.0, 0.3466], ["H", 0.1667, 0.1667, 0.3466], ["H", 0.3333, 0.5, 0.3466], ["H", 0.5, 0.8333, 0.3466], ["H", 0.5, 0.3333, 0.3466], ["H", 0.6667, 0.6667, 0.3466], ["H", 0.8333, 0.0, 0.3466], ["H", 0.6667, 0.1667, 0.3466], ["H", 0.8333, 0.5, 0.3466], ["H", 0.0, 0.8333, 0.3466], ["H", 0.0, 0.3333, 0.3466], ["Si", 0.9935, 0.4982, 0.0014], ["Si", 0.1594, 0.8325, 0.0006], ["Si", 0.9951, 0.9986, 0.0015], ["Si", 0.1571, 0.3324, 0.9999], ["Si", 0.3254, 0.6623, 0.9976], ["Si", 0.3257, 0.1647, 0.0019], ["Si", 0.4979, 0.4999, 0.9996], ["Si", 0.6651, 0.84, 0.9986], ["Si", 0.4903, 0.0034, 0.0012], ["Si", 0.6604, 0.3282, 0.9976], ["Si", 0.8258, 0.6618, 0.9991], ["Si", 0.8285, 0.1653, 0.0011], ["C", 0.1623, 0.6655, 0.0131], ["C", 0.3249, 0.998, 0.0158], ["C", 0.1605, 0.1684, 0.0146], ["C", 0.3284, 0.4984, 0.0125], ["C", 0.4931, 0.8325, 0.0117], ["C", 0.497, 0.3315, 0.0135], ["C", 0.6639, 0.6707, 0.0132], ["C", 0.8299, 0.0004, 0.0144], ["C", 0.6623, 0.166, 0.0139], ["C", 0.8261, 0.496, 0.0134], ["C", 0.9917, 0.8292, 0.0143], ["C", 0.9938, 0.3326, 0.015], ["Si", 0.1664, 0.6667, 0.0555], ["Si", 0.332, 0.9996, 0.0566], ["Si", 0.1658, 0.1675, 0.0562], ["Si", 0.3326, 0.4997, 0.0552], ["Si", 0.4985, 0.8326, 0.055], ["Si", 0.5001, 0.3331, 0.0555], ["Si", 0.6668, 0.6682, 0.0553], ["Si", 0.8327, 0.9997, 0.0561], ["Si", 0.6661, 0.1674, 0.0558], ["Si", 0.8315, 0.4989, 0.0555], ["Si", 0.9981, 0.8321, 0.0559], ["Si", 0.9989, 0.333, 0.0564], ["C", 0.1667, 0.5, 0.0697], ["C", 0.3333, 0.8333, 0.0697], ["C", 0.1667, 1.0, 0.0697], ["C", 0.3333, 0.3333, 0.0697], ["C", 0.5, 0.6667, 0.0697], ["C", 0.5, 0.1667, 0.0697], ["C", 0.6667, 0.5, 0.0697], ["C", 0.8333, 0.8333, 0.0697], ["C", 0.6667, 1.0, 0.0697], ["C", 0.8333, 0.3333, 0.0697], ["C", 0.0, 0.6667, 0.0697], ["C", 0.0, 0.1667, 0.0697], ["Si", 0.1667, 0.5, 0.1116], ["Si", 0.3333, 0.8333, 0.1116], ["Si", 0.1667, 1.0, 0.1116], ["Si", 0.3333, 0.3333, 0.1116], ["Si", 0.5, 0.6667, 0.1116], ["Si", 0.5, 0.1667, 0.1116], ["Si", 0.6667, 0.5, 0.1116], ["Si", 0.8333, 0.8333, 0.1116], ["Si", 0.6667, 1.0, 0.1116], ["Si", 0.8333, 0.3333, 0.1116], ["Si", 0.0, 0.6667, 0.1116], ["Si", 0.0, 0.1667, 0.1116], ["C", 0.1667, 0.6667, 0.1256], ["C", 0.3333, 0.0, 0.1256], ["C", 0.1667, 0.1667, 0.1256], ["C", 0.3333, 0.5, 0.1256], ["C", 0.5, 0.8333, 0.1256], ["C", 0.5, 0.3333, 0.1256], ["C", 0.6667, 0.6667, 0.1256], ["C", 0.8333, 0.0, 0.1256], ["C", 0.6667, 0.1667, 0.1256], ["C", 0.8333, 0.5, 0.1256], ["C", 0.0, 0.8333, 0.1256], ["C", 0.0, 0.3333, 0.1256], ["Si", 0.1667, 0.6667, 0.1675], ["Si", 0.3333, 0.0, 0.1675], ["Si", 0.1667, 0.1667, 0.1675], ["Si", 0.3333, 0.5, 0.1675], ["Si", 0.5, 0.8333, 0.1675], ["Si", 0.5, 0.3333, 0.1675], ["Si", 0.6667, 0.6667, 0.1675], ["Si", 0.8333, 0.0, 0.1675], ["Si", 0.6667, 0.1667, 0.1675], ["Si", 0.8333, 0.5, 0.1675], ["Si", 0.0, 0.8333, 0.1675], ["Si", 0.0, 0.3333, 0.1675], ["C", 1.0, 0.5, 0.1813], ["C", 0.1667, 0.8333, 0.1813], ["C", 0.0, 0.0, 0.1813], ["C", 0.1667, 0.3333, 0.1813], ["C", 0.3333, 0.6667, 0.1813], ["C", 0.3333, 0.1667, 0.1813], ["C", 0.5, 0.5, 0.1813], ["C", 0.6667, 0.8333, 0.1813], ["C", 0.5, 1.0, 0.1813], ["C", 0.6667, 0.3333, 0.1813], ["C", 0.8333, 0.6667, 0.1813], ["C", 0.8333, 0.1667, 0.1813], ["Si", 1.0, 0.5, 0.2233], ["Si", 0.1667, 0.8333, 0.2233], ["Si", 0.0, 0.0, 0.2233], ["Si", 0.1667, 0.3333, 0.2233], ["Si", 0.3333, 0.6667, 0.2233], ["Si", 0.3333, 0.1667, 0.2233], ["Si", 0.5, 0.5, 0.2233], ["Si", 0.6667, 0.8333, 0.2233], ["Si", 0.5, 1.0, 0.2233], ["Si", 0.6667, 0.3333, 0.2233], ["Si", 0.8333, 0.6667, 0.2233], ["Si", 0.8333, 0.1667, 0.2233], ["C", 0.1667, 0.6667, 0.2373], ["C", 0.3333, 0.0, 0.2373], ["C", 0.1667, 0.1667, 0.2373], ["C", 0.3333, 0.5, 0.2373], ["C", 0.5, 0.8333, 0.2373], ["C", 0.5, 0.3333, 0.2373], ["C", 0.6667, 0.6667, 0.2373], ["C", 0.8333, 0.0, 0.2373], ["C", 0.6667, 0.1667, 0.2373], ["C", 0.8333, 0.5, 0.2373], ["C", 0.0, 0.8333, 0.2373], ["C", 0.0, 0.3333, 0.2373], ["H", 0.1667, 0.6667, 0.261], ["H", 0.3333, 0.0, 0.261], ["H", 0.1667, 0.1667, 0.261], ["H", 0.3333, 0.5, 0.261], ["H", 0.5, 0.8333, 0.261], ["H", 0.5, 0.3333, 0.261], ["H", 0.6667, 0.6667, 0.261], ["H", 0.8333, 0.0, 0.261], ["H", 0.6667, 0.1667, 0.261], ["H", 0.8333, 0.5, 0.261], ["H", 0.0, 0.8333, 0.261], ["H", 0.0, 0.3333, 0.261], ["In", 0.5493, 0.2896, 0.8667], ["In", 0.3844, 0.5319, 0.9329], ["O", 0.4937, 0.0953, 0.8468], ["O", 0.6347, 0.6498, 0.6881], ["O", 0.8477, 0.0148, 0.9141], ["N", 0.8796, 0.4209, 0.8047], ["N", 0.6599, 0.995, 0.8063], ["O", 0.5144, 0.5555, 0.7382], ["O", 0.5333, 0.7371, 0.9095], ["O", 0.7726, 0.7244, 0.8152], ["Si", 0.3784, 0.927, 0.8461], ["Si", 0.5574, 0.1512, 0.9393], ["O", 0.3333, 0.8158, 0.9103], ["Si", 0.9802, 0.3324, 0.9497], ["N", 0.7847, 0.3798, 0.7477], ["O", 0.8188, 0.418, 0.6912], ["Si", 0.0605, 0.7357, 0.8669], ["N", 0.1501, 0.8442, 0.9631], ["O", 0.6554, 0.3372, 0.6431], ["O", 0.2969, 0.1395, 0.9663], ["O", 0.2822, 0.6585, 0.7342], ["In", 0.5612, 0.2495, 0.7374], ["N", 0.3297, 0.2319, 0.8722], ["N", 0.7837, 0.9055, 0.8585], ["O", 0.0285, 0.1306, 0.7227], ["O", 0.3485, 0.5552, 0.691], ["N", 0.2377, 0.3997, 0.7461], ["Si", 0.352, 0.8479, 0.659], ["O", 0.9512, 0.2789, 0.7545], ["O", 0.7045, 0.8316, 0.6444], ["N", 0.0052, 0.5157, 0.6477], ["Si", 0.2224, 0.4988, 0.717], ["O", 0.978, 0.6822, 0.7002], ["N", 0.357, 0.8609, 0.8101], ["O", 0.0868, 0.1504, 0.7786], ["O", 0.8063, 0.6279, 0.9629], ["O", 0.9646, 0.3527, 0.9147], ["In", 0.3726, 0.6033, 0.836], ["N", 0.0516, 0.405, 0.7012], ["N", 0.8413, 0.6631, 0.6492], ["Si", 0.0788, 0.239, 0.7505], ["Si", 0.6573, 0.4952, 0.9467], ["O", 0.224, 0.8733, 0.8628], ["O", 0.4896, 0.5165, 0.6425], ["N", 0.5447, 0.1483, 0.7832], ["O", 0.4673, 0.5436, 0.7946], ["Si", 0.2168, 0.296, 0.8642], ["O", 0.7768, 0.1237, 0.8631], ["O", 0.3916, 0.852, 0.6937], ["Si", 0.8392, 0.5008, 0.7759], ["O", 0.1535, 0.3597, 0.6452], ["O", 0.562, 0.583, 0.8465], ["N", 0.3315, 0.16, 0.6443], ["Si", 0.042, 0.9998, 0.7094], ["N", 0.4899, 0.1549, 0.6971], ["O", 0.1272, 0.3385, 0.9634], ["Si", 0.8761, 0.3351, 0.721], ["N", 0.5173, 0.5049, 0.9627], ["Si", 0.1765, 0.0034, 0.6549], ["Si", 0.62, 0.5536, 0.8121], ["In", 0.7817, 0.2145, 0.7867], ["O", 0.2875, 0.3177, 0.9234], ["O", 0.7035, 0.5235, 0.7841], ["In", 0.6785, 0.6967, 0.885], ["O", 0.2768, 0.4664, 0.8719], ["O", 0.0511, 0.1775, 0.8766], ["O", 0.0098, 0.9991, 0.9652], ["Si", 0.433, 0.8092, 0.7254], ["O", 0.7525, 0.372, 0.8838], ["N", 0.989, 0.6577, 0.7635], ["Si", 0.9544, 0.7315, 0.7333], ["Si", 0.6682, 0.975, 0.8436], ["N", 0.8372, 0.1733, 0.9623], ["O", 0.3419, 0.7047, 0.6434], ["O", 0.6511, 0.53, 0.9117], ["O", 0.6826, 0.8799, 0.9625], ["N", 0.8616, 0.2096, 0.6488], ["Si", 0.5034, 0.9737, 0.7886], ["Si", 0.8812, 0.0715, 0.8799], ["O", 0.1865, 0.2769, 0.828], ["O", 0.1729, 0.032, 0.917], ["Si", 0.4605, 0.5119, 0.677], ["In", 0.1766, 0.7295, 0.7861], ["Si", 0.4541, 0.2318, 0.7961], ["O", 0.9946, 0.4097, 0.8585], ["O", 0.9345, 0.7848, 0.8652], ["Si", 0.0187, 0.4934, 0.8277], ["O", 0.2917, 0.1137, 0.8086], ["N", 0.1999, 0.8569, 0.6466], ["Si", 0.015, 0.3647, 0.662], ["O", 0.0374, 0.6552, 0.8346], ["N", 0.4953, 0.8631, 0.8612], ["Si", 0.3743, 0.1955, 0.6818], ["N", 0.0211, 0.6201, 0.8957], ["O", 0.9931, 0.4832, 0.9641], ["N", 0.6131, 0.0352, 0.92], ["N", 0.1944, 0.0603, 0.6901], ["Si", 0.908, 0.5666, 0.6715], ["O", 0.5894, 0.8133, 0.7238], ["O", 0.7619, 0.1703, 0.7123], ["O", 0.056, 0.9047, 0.7361], ["Si", 0.7871, 0.7739, 0.6658], ["Si", 0.6439, 0.6965, 0.7246], ["Si", 0.9222, 0.4362, 0.8884], ["Si", 0.1525, 0.997, 0.9519], ["Si", 0.1499, 0.1319, 0.8094], ["O", 0.4838, 0.0346, 0.9662], ["Si", 0.4031, 0.4428, 0.762], ["O", 0.4584, 0.1789, 0.9152], ["O", 0.0214, 0.9807, 0.8227], ["O", 0.4973, 0.9885, 0.6434], ["Si", 0.4936, 0.8681, 0.9018], ["Si", 0.8814, 0.8483, 0.8371], ["O", 0.8889, 0.8904, 0.6908], ["In", 0.6718, 0.1894, 0.6722], ["O", 0.4152, 0.3593, 0.6914], ["O", 0.4539, 0.9051, 0.7548], ["N", 0.4243, 0.3003, 0.7651], ["O", 0.1783, 0.5471, 0.8119], ["In", 0.151, 0.6958, 0.9343], ["O", 0.0262, 0.9871, 0.6415], ["O", 0.7911, 0.7126, 0.7366], ["N", 0.6504, 0.3261, 0.9576], ["Si", 0.7436, 0.0211, 0.9402], ["O", 0.5418, 0.3645, 0.8218], ["O", 0.3059, 0.6452, 0.9608], ["Si", 0.3098, 0.1941, 0.9086]]}, "structure_after_r2scan": {"lattice_angstrom": [[9.228, 5.328, 0.0], [-9.228, 5.328, 0.0], [0.0, 0.0, 45.104]], "sites_fractional": [["Si", 0.0034, 0.5052, 0.6086], ["Si", 0.1746, 0.8345, 0.6069], ["Si", 0.007, 0.0009, 0.6057], ["Si", 0.1666, 0.3381, 0.6083], ["Si", 0.3376, 0.6716, 0.607], ["Si", 0.3417, 0.1719, 0.6069], ["Si", 0.5008, 0.502, 0.6063], ["Si", 0.6777, 0.8342, 0.6079], ["Si", 0.5052, 0.001, 0.6062], ["Si", 0.6672, 0.3342, 0.608], ["Si", 0.8375, 0.6626, 0.6089], ["Si", 0.8426, 0.1761, 0.6106], ["C", 0.1704, 0.6683, 0.5934], ["C", 0.3388, 0.0023, 0.5926], ["C", 0.1716, 0.172, 0.5939], ["C", 0.3346, 0.503, 0.5941], ["C", 0.5087, 0.8344, 0.5939], ["C", 0.5034, 0.3377, 0.5931], ["C", 0.6719, 0.6665, 0.5941], ["C", 0.8396, 0.0048, 0.595], ["C", 0.6714, 0.1677, 0.5945], ["C", 0.8362, 0.5002, 0.594], ["C", 0.0035, 0.8308, 0.5936], ["C", 0.0036, 0.3386, 0.5936], ["Si", 0.1667, 0.6666, 0.5517], ["Si", 0.3342, 0.0004, 0.5514], ["Si", 0.1674, 0.1682, 0.5519], ["Si", 0.3327, 0.5002, 0.5519], ["Si", 0.502, 0.8334, 0.5518], ["Si", 0.5004, 0.3339, 0.5516], ["Si", 0.668, 0.6664, 0.5519], ["Si", 0.8342, 0.0015, 0.5524], ["Si", 0.6679, 0.1668, 0.5523], ["Si", 0.8339, 0.5002, 0.5521], ["Si", 0.0004, 0.8318, 0.5518], ["Si", 0.0001, 0.3342, 0.5521], ["C", 0.1667, 0.5, 0.5379], ["C", 0.3333, 0.8333, 0.5379], ["C", 0.1667, 1.0, 0.5379], ["C", 0.3333, 0.3333, 0.5379], ["C", 0.5, 0.6667, 0.5379], ["C", 0.5, 0.1667, 0.5379], ["C", 0.6667, 0.5, 0.5379], ["C", 0.8333, 0.8333, 0.5379], ["C", 0.6667, 1.0, 0.5379], ["C", 0.8333, 0.3333, 0.5379], ["C", 0.0, 0.6667, 0.5379], ["C", 0.0, 0.1667, 0.5379], ["Si", 0.1667, 0.5, 0.4959], ["Si", 0.3333, 0.8333, 0.4959], ["Si", 0.1667, 1.0, 0.4959], ["Si", 0.3333, 0.3333, 0.4959], ["Si", 0.5, 0.6667, 0.4959], ["Si", 0.5, 0.1667, 0.4959], ["Si", 0.6667, 0.5, 0.4959], ["Si", 0.8333, 0.8333, 0.4959], ["Si", 0.6667, 1.0, 0.4959], ["Si", 0.8333, 0.3333, 0.4959], ["Si", 0.0, 0.6667, 0.4959], ["Si", 0.0, 0.1667, 0.4959], ["C", 0.1667, 0.6667, 0.482], ["C", 0.3333, 0.0, 0.482], ["C", 0.1667, 0.1667, 0.482], ["C", 0.3333, 0.5, 0.482], ["C", 0.5, 0.8333, 0.482], ["C", 0.5, 0.3333, 0.482], ["C", 0.6667, 0.6667, 0.482], ["C", 0.8333, 0.0, 0.482], ["C", 0.6667, 0.1667, 0.482], ["C", 0.8333, 0.5, 0.482], ["C", 0.0, 0.8333, 0.482], ["C", 0.0, 0.3333, 0.482], ["Si", 0.1667, 0.6667, 0.4401], ["Si", 0.3333, 0.0, 0.4401], ["Si", 0.1667, 0.1667, 0.4401], ["Si", 0.3333, 0.5, 0.4401], ["Si", 0.5, 0.8333, 0.4401], ["Si", 0.5, 0.3333, 0.4401], ["Si", 0.6667, 0.6667, 0.4401], ["Si", 0.8333, 0.0, 0.4401], ["Si", 0.6667, 0.1667, 0.4401], ["Si", 0.8333, 0.5, 0.4401], ["Si", 0.0, 0.8333, 0.4401], ["Si", 0.0, 0.3333, 0.4401], ["C", 1.0, 0.5, 0.4263], ["C", 0.1667, 0.8333, 0.4263], ["C", 0.0, 0.0, 0.4263], ["C", 0.1667, 0.3333, 0.4263], ["C", 0.3333, 0.6667, 0.4263], ["C", 0.3333, 0.1667, 0.4263], ["C", 0.5, 0.5, 0.4263], ["C", 0.6667, 0.8333, 0.4263], ["C", 0.5, 1.0, 0.4263], ["C", 0.6667, 0.3333, 0.4263], ["C", 0.8333, 0.6667, 0.4263], ["C", 0.8333, 0.1667, 0.4263], ["Si", 1.0, 0.5, 0.3843], ["Si", 0.1667, 0.8333, 0.3843], ["Si", 0.0, 0.0, 0.3843], ["Si", 0.1667, 0.3333, 0.3843], ["Si", 0.3333, 0.6667, 0.3843], ["Si", 0.3333, 0.1667, 0.3843], ["Si", 0.5, 0.5, 0.3843], ["Si", 0.6667, 0.8333, 0.3843], ["Si", 0.5, 1.0, 0.3843], ["Si", 0.6667, 0.3333, 0.3843], ["Si", 0.8333, 0.6667, 0.3843], ["Si", 0.8333, 0.1667, 0.3843], ["C", 0.1667, 0.6667, 0.3703], ["C", 0.3333, 0.0, 0.3703], ["C", 0.1667, 0.1667, 0.3703], ["C", 0.3333, 0.5, 0.3703], ["C", 0.5, 0.8333, 0.3703], ["C", 0.5, 0.3333, 0.3703], ["C", 0.6667, 0.6667, 0.3703], ["C", 0.8333, 0.0, 0.3703], ["C", 0.6667, 0.1667, 0.3703], ["C", 0.8333, 0.5, 0.3703], ["C", 0.0, 0.8333, 0.3703], ["C", 0.0, 0.3333, 0.3703], ["H", 0.1667, 0.6667, 0.3466], ["H", 0.3333, 0.0, 0.3466], ["H", 0.1667, 0.1667, 0.3466], ["H", 0.3333, 0.5, 0.3466], ["H", 0.5, 0.8333, 0.3466], ["H", 0.5, 0.3333, 0.3466], ["H", 0.6667, 0.6667, 0.3466], ["H", 0.8333, 0.0, 0.3466], ["H", 0.6667, 0.1667, 0.3466], ["H", 0.8333, 0.5, 0.3466], ["H", 0.0, 0.8333, 0.3466], ["H", 0.0, 0.3333, 0.3466], ["Si", 0.994, 0.4962, 0.0012], ["Si", 0.1599, 0.8303, 0.0004], ["Si", 0.9959, 0.9966, 0.0014], ["Si", 0.1588, 0.331, 0.0001], ["Si", 0.3264, 0.6607, 0.9977], ["Si", 0.3259, 0.1622, 0.0018], ["Si", 0.4988, 0.4977, 0.9995], ["Si", 0.6661, 0.8381, 0.9987], ["Si", 0.4912, 0.0012, 0.0012], ["Si", 0.6606, 0.3256, 0.9977], ["Si", 0.8262, 0.6597, 0.9991], ["Si", 0.8293, 0.1627, 0.001], ["C", 0.1626, 0.6635, 0.013], ["C", 0.3258, 0.9961, 0.0157], ["C", 0.1612, 0.1668, 0.0146], ["C", 0.3297, 0.4969, 0.0126], ["C", 0.4941, 0.8311, 0.0117], ["C", 0.497, 0.3292, 0.0135], ["C", 0.6643, 0.6689, 0.0131], ["C", 0.8309, 0.9986, 0.0144], ["C", 0.6633, 0.1637, 0.0139], ["C", 0.8271, 0.4943, 0.0133], ["C", 0.9922, 0.8275, 0.0142], ["C", 0.9945, 0.3309, 0.0149], ["Si", 0.1664, 0.6664, 0.0555], ["Si", 0.3319, 0.9991, 0.0565], ["Si", 0.1658, 0.1672, 0.0561], ["Si", 0.3329, 0.4994, 0.0552], ["Si", 0.4986, 0.8323, 0.055], ["Si", 0.4999, 0.3324, 0.0555], ["Si", 0.6669, 0.668, 0.0552], ["Si", 0.833, 0.9994, 0.0561], ["Si", 0.6663, 0.167, 0.0558], ["Si", 0.8317, 0.4985, 0.0555], ["Si", 0.998, 0.8318, 0.0558], ["Si", 0.9988, 0.3326, 0.0563], ["C", 0.1667, 0.5, 0.0697], ["C", 0.3333, 0.8333, 0.0697], ["C", 0.1667, 1.0, 0.0697], ["C", 0.3333, 0.3333, 0.0697], ["C", 0.5, 0.6667, 0.0697], ["C", 0.5, 0.1667, 0.0697], ["C", 0.6667, 0.5, 0.0697], ["C", 0.8333, 0.8333, 0.0697], ["C", 0.6667, 1.0, 0.0697], ["C", 0.8333, 0.3333, 0.0697], ["C", 0.0, 0.6667, 0.0697], ["C", 0.0, 0.1667, 0.0697], ["Si", 0.1667, 0.5, 0.1116], ["Si", 0.3333, 0.8333, 0.1116], ["Si", 0.1667, 1.0, 0.1116], ["Si", 0.3333, 0.3333, 0.1116], ["Si", 0.5, 0.6667, 0.1116], ["Si", 0.5, 0.1667, 0.1116], ["Si", 0.6667, 0.5, 0.1116], ["Si", 0.8333, 0.8333, 0.1116], ["Si", 0.6667, 1.0, 0.1116], ["Si", 0.8333, 0.3333, 0.1116], ["Si", 0.0, 0.6667, 0.1116], ["Si", 0.0, 0.1667, 0.1116], ["C", 0.1667, 0.6667, 0.1256], ["C", 0.3333, 0.0, 0.1256], ["C", 0.1667, 0.1667, 0.1256], ["C", 0.3333, 0.5, 0.1256], ["C", 0.5, 0.8333, 0.1256], ["C", 0.5, 0.3333, 0.1256], ["C", 0.6667, 0.6667, 0.1256], ["C", 0.8333, 0.0, 0.1256], ["C", 0.6667, 0.1667, 0.1256], ["C", 0.8333, 0.5, 0.1256], ["C", 0.0, 0.8333, 0.1256], ["C", 0.0, 0.3333, 0.1256], ["Si", 0.1667, 0.6667, 0.1675], ["Si", 0.3333, 0.0, 0.1675], ["Si", 0.1667, 0.1667, 0.1675], ["Si", 0.3333, 0.5, 0.1675], ["Si", 0.5, 0.8333, 0.1675], ["Si", 0.5, 0.3333, 0.1675], ["Si", 0.6667, 0.6667, 0.1675], ["Si", 0.8333, 0.0, 0.1675], ["Si", 0.6667, 0.1667, 0.1675], ["Si", 0.8333, 0.5, 0.1675], ["Si", 0.0, 0.8333, 0.1675], ["Si", 0.0, 0.3333, 0.1675], ["C", 1.0, 0.5, 0.1813], ["C", 0.1667, 0.8333, 0.1813], ["C", 0.0, 0.0, 0.1813], ["C", 0.1667, 0.3333, 0.1813], ["C", 0.3333, 0.6667, 0.1813], ["C", 0.3333, 0.1667, 0.1813], ["C", 0.5, 0.5, 0.1813], ["C", 0.6667, 0.8333, 0.1813], ["C", 0.5, 1.0, 0.1813], ["C", 0.6667, 0.3333, 0.1813], ["C", 0.8333, 0.6667, 0.1813], ["C", 0.8333, 0.1667, 0.1813], ["Si", 1.0, 0.5, 0.2233], ["Si", 0.1667, 0.8333, 0.2233], ["Si", 0.0, 0.0, 0.2233], ["Si", 0.1667, 0.3333, 0.2233], ["Si", 0.3333, 0.6667, 0.2233], ["Si", 0.3333, 0.1667, 0.2233], ["Si", 0.5, 0.5, 0.2233], ["Si", 0.6667, 0.8333, 0.2233], ["Si", 0.5, 1.0, 0.2233], ["Si", 0.6667, 0.3333, 0.2233], ["Si", 0.8333, 0.6667, 0.2233], ["Si", 0.8333, 0.1667, 0.2233], ["C", 0.1667, 0.6667, 0.2373], ["C", 0.3333, 0.0, 0.2373], ["C", 0.1667, 0.1667, 0.2373], ["C", 0.3333, 0.5, 0.2373], ["C", 0.5, 0.8333, 0.2373], ["C", 0.5, 0.3333, 0.2373], ["C", 0.6667, 0.6667, 0.2373], ["C", 0.8333, 0.0, 0.2373], ["C", 0.6667, 0.1667, 0.2373], ["C", 0.8333, 0.5, 0.2373], ["C", 0.0, 0.8333, 0.2373], ["C", 0.0, 0.3333, 0.2373], ["H", 0.1667, 0.6667, 0.261], ["H", 0.3333, 0.0, 0.261], ["H", 0.1667, 0.1667, 0.261], ["H", 0.3333, 0.5, 0.261], ["H", 0.5, 0.8333, 0.261], ["H", 0.5, 0.3333, 0.261], ["H", 0.6667, 0.6667, 0.261], ["H", 0.8333, 0.0, 0.261], ["H", 0.6667, 0.1667, 0.261], ["H", 0.8333, 0.5, 0.261], ["H", 0.0, 0.8333, 0.261], ["H", 0.0, 0.3333, 0.261], ["In", 0.5519, 0.2772, 0.8666], ["In", 0.3812, 0.5237, 0.9337], ["O", 0.4948, 0.0832, 0.8464], ["O", 0.6343, 0.6405, 0.688], ["O", 0.8489, 0.0064, 0.9137], ["N", 0.8807, 0.4081, 0.8043], ["N", 0.662, 0.9813, 0.8059], ["O", 0.5144, 0.543, 0.7378], ["O", 0.5353, 0.728, 0.9097], ["O", 0.7742, 0.7049, 0.816], ["Si", 0.3824, 0.9144, 0.846], ["Si", 0.5608, 0.1465, 0.9392], ["O", 0.3371, 0.8087, 0.9101], ["Si", 0.9843, 0.3289, 0.9497], ["N", 0.7858, 0.3689, 0.7472], ["O", 0.8189, 0.4093, 0.6908], ["Si", 0.0651, 0.7246, 0.8665], ["N", 0.1505, 0.8406, 0.9628], ["O", 0.6536, 0.3313, 0.643], ["O", 0.2961, 0.1354, 0.9661], ["O", 0.2816, 0.6454, 0.7342], ["In", 0.5619, 0.2353, 0.7368], ["N", 0.3326, 0.2218, 0.8718], ["N", 0.7871, 0.8925, 0.8581], ["O", 0.024, 0.1188, 0.7221], ["O", 0.3472, 0.5439, 0.6906], ["N", 0.2378, 0.3848, 0.7452], ["Si", 0.3497, 0.8416, 0.6589], ["O", 0.9517, 0.2661, 0.7547], ["O", 0.7053, 0.8258, 0.6444], ["N", 0.0049, 0.5098, 0.6475], ["Si", 0.2214, 0.4861, 0.7167], ["O", 0.9774, 0.673, 0.7001], ["N", 0.36, 0.8441, 0.8102], ["O", 0.0871, 0.1333, 0.7774], ["O", 0.8066, 0.6245, 0.963], ["O", 0.9725, 0.3461, 0.9146], ["In", 0.3745, 0.5937, 0.8347], ["N", 0.0507, 0.3956, 0.701], ["N", 0.8403, 0.6562, 0.649], ["Si", 0.0777, 0.2252, 0.7502], ["Si", 0.659, 0.4905, 0.9467], ["O", 0.2279, 0.8617, 0.8622], ["O", 0.4889, 0.5103, 0.6424], ["N", 0.5466, 0.1343, 0.7829], ["O", 0.4683, 0.5306, 0.794], ["Si", 0.2181, 0.2827, 0.8627], ["O", 0.7809, 0.1115, 0.8623], ["O", 0.3894, 0.8413, 0.6937], ["Si", 0.8406, 0.4885, 0.7755], ["O", 0.1527, 0.3546, 0.6448], ["O", 0.5599, 0.5698, 0.8459], ["N", 0.3288, 0.1542, 0.6443], ["Si", 0.0412, 0.9894, 0.7094], ["N", 0.4895, 0.1443, 0.6963], ["O", 0.1325, 0.338, 0.9634], ["Si", 0.8748, 0.3245, 0.7202], ["N", 0.518, 0.4996, 0.9624], ["Si", 0.1747, 0.9974, 0.655], ["Si", 0.6189, 0.5372, 0.8117], ["In", 0.7824, 0.2016, 0.7863], ["O", 0.29, 0.3122, 0.9223], ["O", 0.7037, 0.5089, 0.7837], ["In", 0.6757, 0.684, 0.8842], ["O", 0.2751, 0.453, 0.8695], ["O", 0.0538, 0.1646, 0.8758], ["O", 0.011, 0.9965, 0.965], ["Si", 0.4313, 0.7971, 0.7251], ["O", 0.7565, 0.3608, 0.884], ["N", 0.9905, 0.6471, 0.7633], ["Si", 0.9549, 0.7217, 0.7334], ["Si", 0.6715, 0.9621, 0.8432], ["N", 0.8413, 0.1699, 0.9621], ["O", 0.3402, 0.6995, 0.6432], ["O", 0.6563, 0.5233, 0.9115], ["O", 0.6859, 0.8767, 0.9626], ["N", 0.8607, 0.2053, 0.6482], ["Si", 0.5047, 0.959, 0.7885], ["Si", 0.8842, 0.0592, 0.8794], ["O", 0.1854, 0.2581, 0.8267], ["O", 0.1745, 0.0264, 0.9167], ["Si", 0.4608, 0.503, 0.6767], ["In", 0.1783, 0.714, 0.7858], ["Si", 0.4549, 0.2172, 0.7956], ["O", 0.9959, 0.3978, 0.8582], ["O", 0.94, 0.7737, 0.8652], ["Si", 0.0193, 0.4805, 0.8274], ["O", 0.2921, 0.0963, 0.8076], ["N", 0.1983, 0.8516, 0.6464], ["Si", 0.0142, 0.3585, 0.6616], ["O", 0.0401, 0.6433, 0.8342], ["N", 0.5007, 0.8525, 0.8613], ["Si", 0.3744, 0.1871, 0.6815], ["N", 0.0288, 0.6106, 0.8953], ["O", 0.9939, 0.4789, 0.9638], ["N", 0.6158, 0.0291, 0.9202], ["N", 0.1941, 0.0536, 0.6902], ["Si", 0.9071, 0.559, 0.6711], ["O", 0.5878, 0.8011, 0.7238], ["O", 0.7604, 0.1596, 0.7117], ["O", 0.0556, 0.8951, 0.7361], ["Si", 0.7858, 0.7656, 0.6657], ["Si", 0.6436, 0.6852, 0.7246], ["Si", 0.9271, 0.4269, 0.8883], ["Si", 0.1528, 0.9932, 0.9517], ["Si", 0.1498, 0.1134, 0.8082], ["O", 0.485, 0.0311, 0.9661], ["Si", 0.4032, 0.4285, 0.7615], ["O", 0.4608, 0.1719, 0.915], ["O", 0.0211, 0.9619, 0.8213], ["O", 0.4953, 0.9823, 0.6434], ["Si", 0.4979, 0.8602, 0.902], ["Si", 0.8838, 0.8326, 0.837], ["O", 0.8883, 0.8797, 0.6908], ["In", 0.6713, 0.1812, 0.6712], ["O", 0.4194, 0.3518, 0.6912], ["O", 0.4523, 0.8915, 0.7547], ["N", 0.4257, 0.2869, 0.7647], ["O", 0.1778, 0.5323, 0.8111], ["In", 0.1544, 0.6921, 0.9345], ["O", 0.0261, 0.9843, 0.6415], ["O", 0.7907, 0.7018, 0.7366], ["N", 0.6513, 0.3217, 0.9576], ["Si", 0.7479, 0.0169, 0.9401], ["O", 0.5423, 0.3505, 0.8214], ["O", 0.3076, 0.6424, 0.9609], ["Si", 0.3126, 0.1875, 0.9082]]}, "definitions": "The barrier for holes is the channel's valence edge less the insulator's, and that for electrons is the insulator's conduction edge less the channel's. By our own rule, the glass's valence edge passes over one filled level for every 20 anions, which in oxides usually puts it 0.2 to 0.7 eV under the highest, and with nitrogen can put it further. Its conduction edge passes over up to as many empty levels that are spread over fewer than ten atoms.", "run_times": ["r²SCAN and HSE06 on the channel's crystal (8 atoms): 8 s on 16 vCPUs (Intel Xeon).", "melt, quench and vibrations of the glass with PET-MAD, 6 runs (122 atoms): 2,942 to 3,242 s each on 4 vCPUs (AMD EPYC).", "r²SCAN relaxation of the glass in the DFT code, 5 runs (122 atoms): 268 to 362 s each on 16 vCPUs (Intel Xeon).", "levels of the glass in the DFT code, once with HSE06 and twice with dielectric-dependent PBE0, 5 runs (122 atoms): 294 to 440 s each on 16 vCPUs (Intel Xeon).", "r²SCAN relaxation of the glass in the DFT code, with no result: 646 s on 16 vCPUs (Intel Xeon).", "melt and quench of the insulator on the channel with PET-MAD, 10 runs (295 atoms): 784 to 2,052 s each on 16 vCPUs (AMD EPYC, Intel Xeon).", "r²SCAN relaxation of the stack in the DFT code, 10 runs (391 atoms): 206 to 407 s each on 16 vCPUs (Intel Xeon)."]}